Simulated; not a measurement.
{"formula": "YbSe", "space_group": "Fm-3m", "property": "the elastic constants, and the bulk, shear and Young's moduli", "method": {"name": "small strains, starting from the crystal as relaxed in MS2", "program": "VASP 6.6.1", "run_in": "MS2", "as_run": ["VASP strained the relaxed crystal, in MS2."], "in_general": "The cell is strained slightly along each independent direction, its atoms are relaxed, and the elastic constants are read from the stresses, in the ground state's own method and magnetic order. The moduli are Hill's means for a dense polycrystal at 0 K. They say how a perfect crystal gives at first, and nothing of when it yields or breaks. Our DFT code, VASP or ABINIT gives the forces and stresses, and our own scripts fit the constants to them. Outside our DFT code they also relax the atoms, and they correct VASP's stress for its cutoff."}, "notes": ["VASP strained the relaxed crystal, in MS2."], "structure": {"cell": {"a": 5.759}, "sites": [["Yb", "4a", 0, 0, 0], ["Se", "4b", 0.5, 0.5, 0.5]], "relaxed_in": "MS2", "starting_structure": "a measured one from the Crystallography Open Database"}, "values": {"bulk_modulus_in_GPa": 58, "shear_modulus_in_GPa": 44, "Young's_modulus_in_GPa": 105}, "notes_on_the_results": {"notes": ["Elastic constants in GPa (atoms relaxed under strains of about 2%): C₁₁ = 160, C₁₂ = 7.1, C₄₄ = 29.5.", "A polycrystal, by Hill's mean: bulk modulus 57.9 GPa, shear modulus 43.7 GPa, Young's modulus 105 GPa, Poisson's ratio 0.20."]}, "run_times": {"this_calculation": ["The learned potential PET-OMat, finite-difference Hessian to precondition DFT's relaxation, 2 runs (2 atoms): 1 s each on 4 vCPUs (AMD EPYC).", "VASP, MS2 relaxation in a fixed cell for the elastic constants, 2 runs (2 atoms, 20×20×20 k-mesh, 1 step): 7.0 to 11 min each on 16 vCPUs.", "Together these used 4.7 vCPU-hours."]}}